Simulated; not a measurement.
{"subject": "Diffusion of one Cu adatom on Cu(100) with a quarter monolayer of Cl", "series": ["Adatoms on Cu(100) with a quarter monolayer of Cl, in which the adatom changes", "Cu adatoms on Cu(100), with a quarter monolayer of an adsorbate, in which the adsorbate changes"], "substrate": "The cell has Cu₈₀Cl₄ and one adatom, in 10.07 × 10.07 Å at 90°, and is 24.2 Å high. It was cut from the fcc crystal (a = 3.561 Å in r²SCAN+rVV10), with close-packed rows along x, and its lowest 32 atoms are held. The added element's arrangement is a chosen model, p(2×2) and begun in the fourfold hollows, and wasn't compared with others, such as mixed, clustered or misfitted ones. The clean slab was relaxed in each semilocal method, also from one random shake, which found nothing lower by over 0.02 eV. No other reconstruction was tried, whatever the real face does.", "method": {"r²SCAN+rVV10": "Plane-wave PAW in the DFT code, with a cutoff of 450 eV (the middle of a smooth one), 3 × 3 k-points centred on Γ, Gaussian smearing of 0.15 eV extrapolated to zero, and a dipole correction. Sites and saddles were run without spin, unless a test of each found a lower magnetic state. Each site and saddle is converged to 0.03 eV/Å on DFT's own forces, and each saddle's DFT curvature along its path is negative or nearly zero, unless a doubt says otherwise. Forces had an SCF tolerance of 1e-6 eV an atom, which is looser than the default. Each energy had the default, and the program's search for lower electronic states.", "PBEsol": "Converged in the same way at its own lattice constant (+0.1%), with a cutoff of 420 eV. r²SCAN+rVV10's points didn't give its barriers, so it had a search of its own, from those paths.", "RPBE": "Converged in the same way at its own lattice constant (+3.2%), with a cutoff of 420 eV. r²SCAN+rVV10's points didn't give its barriers, so it had a search of its own, from those paths.", "search": "The learned potential PET-MAD-S v1.6.0, corrected to this case's 88 r²SCAN+rVV10 points, proposed the structures. From 10 unlike places it found 9 sites and traced 62 paths between sites. Exchange with the surface's atoms isn't covered. Every energy here is DFT's, but which sites a saddle joins, and the stability of each point in other directions, rest on that corrected potential.", "left_out": "The energies have no zero-point or thermal part, and no spin–orbit coupling. The cell is neutral, and the surface has no defects but those named."}, "known_errors": ["No measurement on a strained, capped, alloyed or partly covered metal was compared. Against 87 measured barriers on flat faces, mostly of metals, r²SCAN+rVV10's median error is 26% (0.08 eV), more often too high than too low, which misses our mark of 20%. Between cases that share an adatom or a substrate and differ by over 0.1 eV, it has the right order in 169 of 186 pairs, with a mean error of 47% of the mean difference. The measurements have errors too, and those of different laboratories sometimes differ severalfold. On the 67 that all three have, the median errors are 25% in r²SCAN+rVV10, 26% in PBEsol and 19% in RPBE.", "Against 26 measured adsorption energies of metal atoms, nearly all on metals, r²SCAN+rVV10's median error is 26% (0.53 eV; always guessing the measured median gives 15%), and it binds too strongly in 21. That misses our mark of 10%.", "A harder search from other starts, begun on another potential, was made for 24 random cases of this sort. It changed none of 31 barriers by over 0.03 eV, and 2 more had a value in only one of the searches. Rearranged structures are only met by chance, and it met one over 0.1 eV below the usual search's lowest in 1 of those cases. In one its lowest site was 1.6 eV (20%) higher.", "In 15 random cases on flat metals, two more layers with a finer k-mesh and more vacuum changed barriers by a mean of 0.01 eV (2% of their mean size) and at most 0.03 eV, and adsorption energies by a mean of 0.04 eV (1% or less of their mean size) and at most 0.14 eV. In 1 case the larger cell gave no barrier. In one more the two cells' lowest sites were unlike structures, 2.8 eV apart.", "In 11 random cases on flat metals, a wider cell changed barriers by a mean of 0.01 eV (3% of their mean size) and at most 0.07 eV, and adsorption energies by a mean of 0.04 eV (1% of their mean size) and at most 0.11 eV. In one more the two cells' lowest sites were unlike structures, 1.1 eV apart."], "meanings": "An adsorption energy is from the clean slab and the free atom, and is negative where the atom binds. A barrier for hopping is the highest saddle on the lowest route that was found from the adatom's lowest site to a copy of it, less that site's energy. A structure counts as rearranged, and not as a site, if an atom of the slab has left its place, or if the adatom lies over 2 Å below where it would touch the slab from above (by covalent radii). The capping Cl isn't counted in that height, so a site may lie between the caps or under them. At a site the Cl may have moved to the next hollow, but not off the slab.", "energies_eV": {"barrier for hopping, in the easiest direction": {"r²SCAN+rVV10": 0.35, "PBEsol": 0.286, "RPBE": 0.35}, "adsorption energy": {"r²SCAN+rVV10": -3.355, "PBEsol": -3.282, "RPBE": -2.651}}, "agreement_between_methods": ["The barrier for hopping spans 0.064 eV among these 3 methods, or 19% of their mean size.", "The adsorption energy spans 0.704 eV among these 3 methods, or 23% of their mean size.", "They agree on the sign of each energy that more than one of them gives."], "rates_per_second": {"about": "At 25, 100, 250 and 400 °C, for crossing one copy of that saddle from the site that its barrier counts from, by transition-state theory with no tunnelling or recrossing. The prefactors haven't been checked against measurements, and an error of 0.1 eV in a barrier changes a rate 49-fold at 25 °C and 5.6-fold at 400 °C.", "hopping, in the easiest direction": {"prefactor": "6.2e12, 7.8e12, 1.1e13, 1.4e13 (assumed to be kT/h, so these rates may be tenfold off or more)", "r²SCAN+rVV10": "7.5e6, 1.5e8, 4.6e9, 3.4e10", "PBEsol": "9.1e7, 1.1e9, 1.9e10, 1.0e11", "RPBE": "7.5e6, 1.5e8, 4.6e9, 3.4e10", "fastest_over_slowest": "12, 7.3, 4.1, 3"}}, "routes_in_r²SCAN+rVV10": {"barrier for hopping, in the easiest direction": "Routes of this height span the whole plane. On the corrected potential one of them has 6 moves, of 0.2, 0.2, 2.4, 2.4, 0.2 and 0.2 Å, and advances by (-5.0, 0.0) Å. A move of under 0.3 Å is the surface's own rearrangement, such as a dimer's flip."}, "sites_and_saddles_in_r²SCAN+rVV10": {"lowest site": {"nearest_neighbours_A": "2 Cl at 2.17, 1 Cu at 2.54, 3 Cu at 2.55", "height_over_the_clean_slab's_outermost_atom_A": 0.18, "most_displaced_atom_of_the_slab": "Cl, by 1.62 Å, with its neighbours 1 Cu at 2.17, 1 Cu at 2.31 Å", "adatom's_Bader_charge_e": 0.5, "adatom's_Hirshfeld_moment_muB": 0.0, "change_in_the_work_function_eV": 0.17, "atoms_around_the_adatom_A": "Cu 0.00 0.00 0.00; Cl -1.49 -1.49 0.52; Cl 1.48 1.49 0.51; Cu 1.29 1.29 -1.78; Cu -1.29 -1.29 -1.78; Cu -1.26 1.25 -1.83; Cu 1.25 -1.26 -1.83; Cu 0.00 0.00 -3.54; Cl 2.53 -2.53 -0.18; Cl -2.53 2.53 -0.18"}, "saddle of the hop": {"energy_over_the_lowest_site_eV": 0.35, "nearest_neighbours_A": "1 Cl at 2.14, 1 Cl at 2.16, 1 Cu at 2.37, 1 Cu at 2.75, 1 Cu at 2.79", "height_over_the_clean_slab's_outermost_atom_A": 0.38, "most_displaced_atom_of_the_slab": "Cl, by 2.18 Å, with its neighbours 1 Cu at 2.14, 1 Cu at 2.34 Å", "adatom's_Bader_charge_e": 0.54, "adatom's_Hirshfeld_moment_muB": 0.0, "change_in_the_work_function_eV": 0.04, "adatom's_rough_share_of_the_motion_along_the_path": 0.45, "atoms_around_the_adatom_A": "Cu 0.00 0.00 0.00; Cl 0.17 -2.11 0.34; Cl 0.42 2.11 0.19; Cu 0.74 0.64 -2.16; Cu -1.78 0.59 -2.01; Cu 0.70 -1.88 -1.93; Cu -1.83 -1.89 -2.00; Cl -3.17 1.89 -0.37; Cu 0.68 3.15 -1.97; Cu -0.59 -0.66 -3.77; Cu 3.22 0.61 -2.12; Cu -1.85 3.14 -2.03"}, "other site 1": {"energy_over_the_lowest_site_eV": 0.017, "nearest_neighbours_A": "2 Cl at 2.17, 2 Cu at 2.50, 2 Cu at 2.55", "height_over_the_clean_slab's_outermost_atom_A": 0.11, "most_displaced_atom_of_the_slab": "Cl, by 1.82 Å, with its neighbours 1 Cu at 2.17, 1 Cu at 2.31 Å", "adatom's_Bader_charge_e": 0.48, "adatom's_Hirshfeld_moment_muB": 0.0, "change_in_the_work_function_eV": 0.2, "atoms_around_the_adatom_A": "Cu 0.00 0.00 0.00; Cl 1.39 -1.57 0.58; Cl -1.39 1.57 0.57; Cu -1.28 1.29 -1.72; Cu 1.28 -1.29 -1.72; Cu 1.26 1.27 -1.82; Cu -1.26 -1.27 -1.82; Cu 0.00 0.00 -3.52"}}, "in_the_other_searches": {"PBEsol": {"lowest site": {"nearest_neighbours_A": "2 Cl at 2.15, 2 Cu at 2.50, 2 Cu at 2.55", "size_of_the_adatom's_moment_muB": 0.0}, "saddle of the easiest hop": {"nearest_neighbours_A": "1 Cl at 2.18, 1 Cu at 2.40, 2 Cl at 2.46, 1 Cu at 2.49, 1 Cu at 2.50, 1 Cu at 2.57", "size_of_the_adatom's_moment_muB": 0.0}}, "RPBE": {"lowest site": {"nearest_neighbours_A": "2 Cl at 2.19, 2 Cu at 2.61, 2 Cu at 2.68", "size_of_the_adatom's_moment_muB": 0.0}, "saddle of the easiest hop": {"nearest_neighbours_A": "1 Cl at 2.24, 1 Cu at 2.45, 1 Cu at 2.49, 1 Cu at 2.52, 1 Cu at 2.55", "size_of_the_adatom's_moment_muB": 0.0}}}, "clean_surface": {"work_function_eV": {"r²SCAN+rVV10": 4.94, "PBEsol": 4.84, "RPBE": 4.92}}, "free_atom": {"moment_muB": {"r²SCAN+rVV10": 1.0, "PBEsol": 1.0, "RPBE": 1.0}}, "run_times": ["r²SCAN+rVV10 relaxation of a bulk metal in the DFT code (1 atoms): 8 s on 8 vCPUs (AMD EPYC).", "r²SCAN+rVV10 relaxation of a clean slab (84 atoms): 425 s on 16 vCPUs (AMD EPYC).", "search for sites and paths on the learned potential PET-MAD-S v1.6.0 (85 atoms): 1,564 s on 8 vCPUs (Intel Xeon).", "r²SCAN+rVV10 single points that steer the search in the DFT code, 15 runs (85 atoms): 182 to 545 s each on 16 vCPUs (AMD EPYC, Intel Xeon, Intel Xeon 6975P-C, Intel Xeon Platinum 8488C).", "search for sites and paths on the learned potential PET-MAD-S v1.6.0, corrected to the DFT points so far, 16 runs (85 atoms): 1,185 to 3,354 s each on 16 vCPUs (AMD EPYC, Intel Xeon).", "r²SCAN+rVV10 points that settle a minimum, and its search for lower states, in the DFT code, 3 runs (85 atoms): 437 to 563 s each on 16 vCPUs (AMD EPYC).", "r²SCAN+rVV10 points that settle a saddle, and its search for lower states, in the DFT code, 8 runs (85 atoms): 161 to 1,608 s each on 16 vCPUs (AMD EPYC, Intel Xeon).", "r²SCAN+rVV10 single point of a clean slab, with the search for lower states, in the DFT code (84 atoms): 414 s on 16 vCPUs (AMD EPYC).", "r²SCAN+rVV10 states of a free atom in the DFT code (1 atoms): 31 s on 8 vCPUs (AMD EPYC).", "PBEsol relaxation of a bulk metal in the DFT code (1 atoms): 7 s on 8 vCPUs (AMD EPYC).", "PBEsol relaxation of a clean slab, 2 runs (84 atoms): 36 to 339 s each on 16 vCPUs (AMD EPYC).", "PBEsol single point of a clean slab, with the search for lower states, in the DFT code (84 atoms): 451 s on 16 vCPUs (AMD EPYC).", "PBEsol states of a free atom in the DFT code (1 atoms): 11 s on 8 vCPUs (AMD EPYC).", "PBEsol points that settle a minimum, and its search for lower states, in the DFT code, 4 runs (85 atoms): 292 to 905 s each on 16 vCPUs (AMD EPYC, Intel Xeon).", "PBEsol points that settle a saddle, and its search for lower states, in the DFT code, 7 runs (85 atoms): 330 to 934 s each on 16 vCPUs (AMD EPYC, AMD EPYC 9755, Intel Xeon).", "PBEsol single points that steer the search in the DFT code, 7 runs (85 atoms): 53 to 198 s each on 16 vCPUs (AMD EPYC, Intel Xeon).", "RPBE relaxation of a bulk metal in the DFT code (1 atoms): 6 s on 8 vCPUs (AMD EPYC).", "RPBE relaxation of a clean slab, 2 runs (84 atoms): 32 to 387 s each on 16 vCPUs (AMD EPYC).", "RPBE single point of a clean slab, with the search for lower states, in the DFT code (84 atoms): 427 s on 16 vCPUs (AMD EPYC).", "RPBE states of a free atom in the DFT code (1 atoms): 11 s on 8 vCPUs (AMD EPYC).", "RPBE points that settle a minimum, and its search for lower states, in the DFT code, 7 runs (85 atoms): 271 to 930 s each on 16 vCPUs (AMD EPYC, Intel Xeon).", "RPBE points that settle a saddle, and its search for lower states, in the DFT code, 8 runs (85 atoms): 143 to 1,022 s each on 16 vCPUs (Intel Xeon).", "RPBE single points that steer the search in the DFT code, 18 runs (85 atoms): 38 to 334 s each on 16 vCPUs (AMD EPYC, AMD EPYC 9755, AMD EPYC 9R45, Intel Xeon)."]}